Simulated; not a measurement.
{"pair": "S–Sc", "atomic_numbers": [16, 21], "series": ["Short-range repulsion between S and another atom", "Short-range repulsion between Sc and another atom"], "about": "The energy of two neutral atoms as they're pushed together, over that of the separate atoms in the same method. It sets how an ion scatters and slows in plasma etching, sputtering and implantation. Each value is that of the lowest electronic state found with the nuclei at rest. A real collision can be too fast to stay in that state, and can eject electrons, and in a solid the neighbours change the last few eV.", "method": "All-electron calculations in PySCF, spin-unrestricted, with scalar relativity (spin-free X2C), Gaussian nuclei, density fitting and no spin–orbit coupling. The basis is Dyall's uncontracted all-electron triple-zeta one, to which we added even-tempered diffuse functions, and d and f functions in its gaps. It has no counterpoise correction. Of the functionals, r²SCAN is the main one, and only ωB97M-V has a term for dispersion.", "search": "At each distance r²SCAN searched the spins and the numbers of filled σ, π, δ and φ orbitals, in the like double-zeta basis, with real orbitals and the symmetry C2v. It moved one electron at a time, tried the neighbouring distances' configurations and orbitals, and tried opposite spins on the two atoms. The other methods ranked up to twelve of its configurations within 2 eV of its lowest, in that basis. Its own lowest few and each of theirs were then run in the triple-zeta basis, where each method gives its lowest. They all start from r²SCAN's orbitals, so they can miss a state that it puts higher or lacks, as where Hartree–Fock would part the two spins further, or slide into another of the same symmetry. No solution's stability was tested, so one may be a saddle point, and too high. For each free atom, up to eight within 2 eV were run in every method. A d-block atom was also run from every high-spin filling of its s and d orbitals, and of their hybrids. Under about 100 eV, Hartree–Fock then made a like search of its own for the pair, and gives the lower of its two results. MP2 and CCSD(T) weren't run on that search's states.", "correlated_methods": "CCSD(T) is unrestricted MP2 in the triple-zeta basis, plus the difference between CCSD(T) and MP2 in the double-zeta one, without its highest empty orbitals. For the pair it's the lowest over the configurations that are lowest in r²SCAN, ωB97M-V or MP2. A run with an amplitude over 0.6 has broken down, and isn't counted, for the pair or for an atom. CCSD(T) also needs the same Hartree–Fock determinant in both bases. So under 100 eV it isn't given where a jump in the difference between their MP2 correlation energies suggests otherwise, as at about 0.2% of points. MP2 and CCSD(T) correlate the outer 35 of the 37 electrons, and are given only at distances where a gap still lies between those and the rest. In MP2 tests of four heavy pairs that freeze shallow shells, that raised the repulsion by up to 4% at 20 to 110 eV, and by up to 16% at a few eV.", "formulas": "ZBL, Kr–C and Molière aren't calculations of this pair. They're the general screened Coulomb formulas that simulators of sputtering and implantation use, with the last two on Firsov's screening length, as in SDTrimSP's manual (Mutzke et al., report IPP 2019-02).", "numerical_checks": "A sample of 89 pairs was searched again, about twice as widely. Atoms with open d shells are the hardest to search, and there is one such atom in 39 of those pairs, and two in 14. Of the sample's 1845 distances, the second search was over 0.05 eV lower at 5 (at worst by 0.08 eV, for Mg–La at 2.2 Å, or 4% of its energy of 2.11 eV), and the first at 4 (at worst by 0.12 eV, for Br–Zr at 2 Å, or 7.1% of its energy of -1.67 eV). At 24 test geometries of 12 pairs, a much finer grid, exact integrals on the same density, and dropping fewer nearly dependent functions each moved r²SCAN's repulsion by at most 0.004 eV, and at most 0.7%.", "lab_check": "This sort of pair hasn't been checked against measurements, which we have only for pairs of noble gases. Pairs of noble gases missed our check against 26 curves of 14 pairs, which were fitted to the scattering of fast beams between 1954 and 1974, and mostly come from one review (Leonas, Sov. Phys. Usp. 15, 266 (1973)). At the middles of those curves, from 0.4 to 78 eV, r²SCAN's closest approach is off by a mean 5.4% (the mark was 5%, the signed mean is +3.7% and the worst 13%), CCSD(T)'s by 5.4% and the ZBL formula's by 9.7%. In its changes between pairs, of a mean 0.61 Å, r²SCAN is off by 21% (the mark was a third), with the right sign in 219 of the 222 over 0.1 Å.", "doubts": ["Some of these results are doubtful; see the notes after them."], "free_atoms_in_r²SCAN": {"S": {"spin": 2, "highest_filled_level_eV": -6.39}, "Sc": {"spin": 1, "highest_filled_level_eV": -3.69}}, "energies_eV": [{"distance_Å": 0.15, "r²SCAN": 11585.3, "LDA": 11568.0, "PBE0": 11583.3, "ωB97M-V": 11588.2, "Hartree–Fock": 11596.1, "MP2": 11586.5, "CCSD(T)": 11587.7, "ZBL": 11335.0, "Kr–C": 11567.3, "Molière": 11092.7}, {"distance_Å": 0.2, "r²SCAN": 6646.1, "LDA": 6630.8, "PBE0": 6644.1, "ωB97M-V": 6648.3, "Hartree–Fock": 6654.2, "MP2": 6646.3, "CCSD(T)": 6647.4, "ZBL": 6533.0, "Kr–C": 6738.6, "Molière": 6503.7}, {"distance_Å": 0.25, "r²SCAN": 4243.1, "LDA": 4228.5, "PBE0": 4241.0, "ωB97M-V": 4244.9, "Hartree–Fock": 4252.0, "MP2": 4243.2, "CCSD(T)": 4244.8, "ZBL": 4088.3, "Kr–C": 4280.0, "Molière": 4189.2}, {"distance_Å": 0.3, "r²SCAN": 2886.8, "LDA": 2874.6, "PBE0": 2885.7, "ωB97M-V": 2888.9, "Hartree–Fock": 2897.2, "MP2": 2888.7, "CCSD(T)": 2890.4, "ZBL": 2703.7, "Kr–C": 2874.7, "Molière": 2877.0}, {"distance_Å": 0.35, "r²SCAN": 1976.1, "LDA": 1966.3, "PBE0": 1975.2, "ωB97M-V": 1977.8, "Hartree–Fock": 1983.4, "MP2": 1976.6, "CCSD(T)": 1978.0, "ZBL": 1862.4, "Kr–C": 2008.2, "Molière": 2068.3}, {"distance_Å": 0.4, "r²SCAN": 1395.0, "LDA": 1386.7, "PBE0": 1394.4, "ωB97M-V": 1396.4, "Hartree–Fock": 1400.8, "MP2": 1395.0, "CCSD(T)": 1396.3, "ZBL": 1324.4, "Kr–C": 1445.0, "Molière": 1537.5}, {"distance_Å": 0.45, "r²SCAN": 1017.7, "LDA": 1010.7, "PBE0": 1017.4, "ωB97M-V": 1019.0, "Hartree–Fock": 1023.3, "MP2": 1017.6, "CCSD(T)": 1018.8, "ZBL": 966.3, "Kr–C": 1064.2, "Molière": 1171.7}, {"distance_Å": 0.5, "r²SCAN": 765.2, "LDA": 758.8, "PBE0": 765.0, "ωB97M-V": 766.3, "Hartree–Fock": 770.6, "MP2": 765.1, "CCSD(T)": 766.2, "ZBL": 720.2, "Kr–C": 798.9, "Molière": 909.7}, {"distance_Å": 0.6, "r²SCAN": 463.0, "LDA": 457.4, "PBE0": 462.9, "ωB97M-V": 464.2, "Hartree–Fock": 469.0, "MP2": 463.6, "CCSD(T)": 464.5, "ZBL": 420.8, "Kr–C": 471.4, "Molière": 570.9}, {"distance_Å": 0.7, "r²SCAN": 299.6, "LDA": 295.5, "PBE0": 299.8, "ωB97M-V": 301.1, "Hartree–Fock": 304.8, "MP2": 300.8, "CCSD(T)": 301.6, "ZBL": 258.9, "Kr–C": 292.1, "Molière": 371.6}, {"distance_Å": 0.8, "r²SCAN": 192.9, "LDA": 188.9, "PBE0": 193.1, "ωB97M-V": 194.0, "Hartree–Fock": 198.6, "MP2": 192.7, "CCSD(T)": 194.4, "ZBL": 165.5, "Kr–C": 187.9, "Molière": 247.8}, {"distance_Å": 0.9, "r²SCAN": 119.8, "LDA": 116.4, "PBE0": 120.1, "ωB97M-V": 121.2, "Hartree–Fock": 126.2, "MP2": 120.0, "CCSD(T)": 121.4, "ZBL": 108.9, "Kr–C": 124.5, "Molière": 168.2}, {"distance_Å": 1.0, "r²SCAN": 74.23, "LDA": 71.36, "PBE0": 74.67, "ωB97M-V": 75.57, "Hartree–Fock": 80.19, "MP2": 74.53, "CCSD(T)": 75.92, "ZBL": 73.45, "Kr–C": 84.5, "Molière": 115.7}, {"distance_Å": 1.1, "r²SCAN": 47.0, "LDA": 44.21, "PBE0": 47.36, "ωB97M-V": 47.81, "Hartree–Fock": 52.55, "MP2": 47.56, "CCSD(T)": 48.3, "ZBL": 50.51, "Kr–C": 58.4, "Molière": 80.38}, {"distance_Å": 1.2, "r²SCAN": 30.44, "LDA": 28.08, "PBE0": 30.82, "ωB97M-V": 31.15, "Hartree–Fock": 35.34, "MP2": 31.17, "CCSD(T)": 31.54, "ZBL": 35.33, "Kr–C": 40.97, "Molière": 56.33}, {"distance_Å": 1.3, "r²SCAN": 19.49, "LDA": 17.12, "PBE0": 19.57, "ωB97M-V": 19.86, "Hartree–Fock": 23.91, "MP2": 19.54, "CCSD(T)": 20.22, "ZBL": 25.09, "Kr–C": 29.09, "Molière": 39.75}, {"distance_Å": 1.4, "r²SCAN": 11.33, "LDA": 9.378, "PBE0": 11.55, "ωB97M-V": 11.96, "Hartree–Fock": 15.65, "MP2": 11.84, "CCSD(T)": 12.28, "ZBL": 18.06, "Kr–C": 20.85, "Molière": 28.22}, {"distance_Å": 1.5, "r²SCAN": 5.386, "LDA": 3.639, "PBE0": 5.63, "ωB97M-V": 6.097, "Hartree–Fock": 9.588, "MP2": 5.739, "CCSD(T)": 6.393, "ZBL": 13.17, "Kr–C": 15.06, "Molière": 20.14}, {"distance_Å": 1.6, "r²SCAN": 1.244, "LDA": -0.325, "PBE0": 1.508, "ωB97M-V": 1.967, "Hartree–Fock": 5.151, "MP2": 1.641, "CCSD(T)": 2.257, "ZBL": 9.713, "Kr–C": 10.95, "Molière": 14.44}, {"distance_Å": 1.8, "r²SCAN": -3.42, "LDA": -4.717, "PBE0": -3.115, "ωB97M-V": -2.702, "Hartree–Fock": -0.003, "MP2": -3.067, "CCSD(T)": -2.483, "ZBL": 5.456, "Kr–C": 5.879, "Molière": 7.501}, {"distance_Å": 2.0, "r²SCAN": -5.131, "LDA": -6.257, "PBE0": -4.783, "ωB97M-V": -4.399, "Hartree–Fock": -2.027, "MP2": -4.733, "CCSD(T)": -4.247, "ZBL": 3.181, "Kr–C": 3.206, "Molière": 3.947}], "closest_approach": {"about": "The turning point of a head-on collision with that energy in the centre-of-mass frame, by interpolating each method's energies.", "values": [{"energy_eV": 1, "distance_Å": {"r²SCAN": 1.607, "LDA": 1.562, "PBE0": 1.616, "ωB97M-V": 1.63, "Hartree–Fock": 1.744, "MP2": 1.62, "CCSD(T)": 1.639, "ZBL": 2.472, "Kr–C": 2.395, "Molière": 2.438}, "formulas'_errors_in_%_of_r²SCAN's_distance": {"ZBL": 53.8, "Kr–C": 49.0, "Molière": 51.7}, "of_the_methods_but_Hartree–Fock": {"spread_in_%_of_r²SCAN's_distance": 4.8, "against_ZBL": "all stop the atoms closer together"}}, {"energy_eV": 3, "distance_Å": {"r²SCAN": 1.553, "LDA": 1.514, "PBE0": 1.559, "ωB97M-V": 1.571, "Hartree–Fock": 1.664, "MP2": 1.562, "CCSD(T)": 1.579, "ZBL": 2.022, "Kr–C": 2.022, "Molière": 2.086}, "formulas'_errors_in_%_of_r²SCAN's_distance": {"ZBL": 30.3, "Kr–C": 30.2, "Molière": 34.4}, "of_the_methods_but_Hartree–Fock": {"spread_in_%_of_r²SCAN's_distance": 4.2, "against_ZBL": "all stop the atoms closer together"}}, {"energy_eV": 10, "distance_Å": {"r²SCAN": 1.42, "LDA": 1.391, "PBE0": 1.423, "ωB97M-V": 1.43, "Hartree–Fock": 1.492, "MP2": 1.427, "CCSD(T)": 1.435, "ZBL": 1.59, "Kr–C": 1.629, "Molière": 1.712}, "formulas'_errors_in_%_of_r²SCAN's_distance": {"ZBL": 12.0, "Kr–C": 14.7, "Molière": 20.6}, "of_the_methods_but_Hartree–Fock": {"spread_in_%_of_r²SCAN's_distance": 3.1, "against_ZBL": "all stop the atoms closer together"}}, {"energy_eV": 30, "distance_Å": {"r²SCAN": 1.203, "LDA": 1.186, "PBE0": 1.206, "ωB97M-V": 1.209, "Hartree–Fock": 1.242, "MP2": 1.209, "CCSD(T)": 1.212, "ZBL": 1.247, "Kr–C": 1.291, "Molière": 1.382}, "formulas'_errors_in_%_of_r²SCAN's_distance": {"ZBL": 3.6, "Kr–C": 7.3, "Molière": 14.9}, "of_the_methods_but_Hartree–Fock": {"spread_in_%_of_r²SCAN's_distance": 2.1, "against_ZBL": "all stop the atoms closer together"}}, {"energy_eV": 100, "distance_Å": {"r²SCAN": 0.938, "LDA": 0.931, "PBE0": 0.938, "ωB97M-V": 0.941, "Hartree–Fock": 0.951, "MP2": 0.938, "CCSD(T)": 0.941, "ZBL": 0.921, "Kr–C": 0.956, "Molière": 1.04}, "formulas'_errors_in_%_of_r²SCAN's_distance": {"ZBL": -1.7, "Kr–C": 2.0, "Molière": 10.9}, "of_the_methods_but_Hartree–Fock": {"spread_in_%_of_r²SCAN's_distance": 1.1, "against_ZBL": "all stop the atoms farther apart"}}, {"energy_eV": 300, "distance_Å": {"r²SCAN": 0.7, "LDA": 0.697, "PBE0": 0.7, "ωB97M-V": 0.701, "Hartree–Fock": 0.704, "MP2": 0.701, "CCSD(T)": 0.701, "ZBL": 0.669, "Kr–C": 0.694, "Molière": 0.752}, "formulas'_errors_in_%_of_r²SCAN's_distance": {"ZBL": -4.4, "Kr–C": -0.8, "Molière": 7.5}, "of_the_methods_but_Hartree–Fock": {"spread_in_%_of_r²SCAN's_distance": 0.7, "against_ZBL": "all stop the atoms farther apart"}}, {"energy_eV": 1000, "distance_Å": {"r²SCAN": 0.4529, "LDA": 0.4518, "PBE0": 0.4529, "ωB97M-V": 0.4532, "Hartree–Fock": 0.4539, "MP2": 0.4529, "CCSD(T)": 0.4531, "ZBL": 0.4444, "Kr–C": 0.4606, "Molière": 0.4809}, "formulas'_errors_in_%_of_r²SCAN's_distance": {"ZBL": -1.9, "Kr–C": 1.7, "Molière": 6.2}, "of_the_methods_but_Hartree–Fock": {"spread_in_%_of_r²SCAN's_distance": 0.3, "against_ZBL": "all stop the atoms farther apart"}}, {"energy_eV": 3000, "distance_Å": {"r²SCAN": 0.2949, "LDA": 0.2944, "PBE0": 0.2949, "ωB97M-V": 0.295, "Hartree–Fock": 0.2954, "MP2": 0.295, "CCSD(T)": 0.2951, "ZBL": 0.2869, "Kr–C": 0.2944, "Molière": 0.2941}, "formulas'_errors_in_%_of_r²SCAN's_distance": {"ZBL": -2.7, "Kr–C": -0.2, "Molière": -0.3}, "of_the_methods_but_Hartree–Fock": {"spread_in_%_of_r²SCAN's_distance": 0.2, "against_ZBL": "all stop the atoms farther apart"}}]}, "momentum_transfer_cross_section": {"about": "The classical scattering integral of 1 − cos θ over the impact area, at that energy in the centre-of-mass frame, by our own quadrature. A calculated curve counts only where it's positive, so the pair's attraction is left out. The nuclear stopping is the energy that the moving atom loses to one at rest, integrated over the impact area, and so is that area times half its loss in a head-on collision. It's for the elements' mean masses, and leaves out electronic stopping.", "values": [{"energy_eV": 100, "area_Å²": {"r²SCAN": 3.27, "LDA": 3.21, "PBE0": 3.28, "ωB97M-V": 3.29, "Hartree–Fock": 3.4, "MP2": 3.28, "CCSD(T)": 3.3, "ZBL": 3.23, "Kr–C": 3.49, "Molière": 4.09}, "formulas'_errors_in_%_of_r²SCAN's_area": {"ZBL": -1.3, "Kr–C": 6.5, "Molière": 24.9}, "nuclear_stopping": {"S on Sc": {"energy_in_the_laboratory_eV": 171, "eV_Å²": {"r²SCAN": 273.0, "ZBL": 269.0}}, "Sc on S": {"energy_in_the_laboratory_eV": 240, "eV_Å²": {"r²SCAN": 382.0, "ZBL": 377.0}}}}, {"energy_eV": 300, "area_Å²": {"r²SCAN": 1.94, "LDA": 1.92, "PBE0": 1.94, "ωB97M-V": 1.94, "Hartree–Fock": 1.97, "MP2": 1.94, "CCSD(T)": 1.95, "ZBL": 1.77, "Kr–C": 1.91, "Molière": 2.26}, "formulas'_errors_in_%_of_r²SCAN's_area": {"ZBL": -8.7, "Kr–C": -1.5, "Molière": 16.8}, "nuclear_stopping": {"S on Sc": {"energy_in_the_laboratory_eV": 514, "eV_Å²": {"r²SCAN": 484.0, "ZBL": 442.0}}, "Sc on S": {"energy_in_the_laboratory_eV": 721, "eV_Å²": {"r²SCAN": 678.0, "ZBL": 620.0}}}}, {"energy_eV": 1000, "area_Å²": {"r²SCAN": 0.877, "LDA": 0.871, "PBE0": 0.876, "ωB97M-V": 0.878, "Hartree–Fock": 0.881, "MP2": 0.877, "CCSD(T)": 0.878, "ZBL": 0.822, "Kr–C": 0.886, "Molière": 1.01}, "formulas'_errors_in_%_of_r²SCAN's_area": {"ZBL": -6.2, "Kr–C": 1.1, "Molière": 14.8}, "nuclear_stopping": {"S on Sc": {"energy_in_the_laboratory_eV": 1713, "eV_Å²": {"r²SCAN": 730.0, "ZBL": 685.0}}, "Sc on S": {"energy_in_the_laboratory_eV": 2402, "eV_Å²": {"r²SCAN": 1020.0, "ZBL": 960.0}}}}, {"energy_eV": 3000, "area_Å²": {"r²SCAN": 0.384, "LDA": 0.382, "PBE0": 0.384, "ωB97M-V": 0.384, "Hartree–Fock": 0.385, "MP2": 0.384, "CCSD(T)": 0.384, "ZBL": 0.365, "Kr–C": 0.389, "Molière": 0.407}, "formulas'_errors_in_%_of_r²SCAN's_area": {"ZBL": -4.9, "Kr–C": 1.3, "Molière": 5.9}, "nuclear_stopping": {"S on Sc": {"energy_in_the_laboratory_eV": 5139, "eV_Å²": {"r²SCAN": 959.0, "ZBL": 912.0}}, "Sc on S": {"energy_in_the_laboratory_eV": 7207, "eV_Å²": {"r²SCAN": 1340.0, "ZBL": 1280.0}}}}]}, "electronic_states": {"about": "In r²SCAN. The screening is the energy as a share of the bare nuclei's repulsion. The spin is the excess of electrons with one spin over those with the other, or 2S. Where S² is well over S(S + 1), the determinant mixes several spin states, and its spin needn't be the true ground state's. Other methods' spins are given where their lowest configuration's differs. A dipole is positive if the second atom's end is. The next configuration's energy is over the lowest's, and is given only where one that was run lies within 1 eV. It has to differ in its numbers of σ, π, δ or φ electrons, or of doubly filled orbitals.", "values": [{"distance_Å": 0.15, "screening": 0.359, "electrons": "18 σ, 15 π, 4 δ", "spin": 1, "S²": 0.79, "highest_filled_level_eV": -6.24, "dipole_D": -0.69, "next_configuration_eV": 0.42, "starts_tried": 11}, {"distance_Å": 0.2, "screening": 0.275, "electrons": "18 σ, 15 π, 4 δ", "spin": 1, "S²": 0.77, "highest_filled_level_eV": -5.36, "dipole_D": -0.27, "spin_in_other_methods": {"Hartree–Fock": 5}, "next_configuration_eV": 0.11, "starts_tried": 17}, {"distance_Å": 0.25, "screening": 0.219, "electrons": "17 σ, 16 π, 4 δ", "spin": 1, "S²": 0.75, "highest_filled_level_eV": -4.14, "dipole_D": 2.11, "next_configuration_eV": 0.95, "starts_tried": 14}, {"distance_Å": 0.3, "screening": 0.179, "electrons": "19 σ, 14 π, 4 δ", "spin": 3, "S²": 3.75, "highest_filled_level_eV": -3.51, "dipole_D": -0.01, "starts_tried": 15}, {"distance_Å": 0.35, "screening": 0.143, "electrons": "19 σ, 14 π, 4 δ", "spin": 3, "S²": 3.75, "highest_filled_level_eV": -3.16, "dipole_D": -0.84, "next_configuration_eV": 0.59, "starts_tried": 13}, {"distance_Å": 0.4, "screening": 0.115, "electrons": "18 σ, 15 π, 4 δ", "spin": 1, "S²": 0.77, "highest_filled_level_eV": -1.99, "dipole_D": 6.32, "spin_in_other_methods": {"PBE0": 3, "Hartree–Fock": 3}, "next_configuration_eV": 0.04, "starts_tried": 12}, {"distance_Å": 0.45, "screening": 0.0947, "electrons": "18 σ, 15 π, 4 δ", "spin": 1, "S²": 0.76, "highest_filled_level_eV": -2.31, "dipole_D": 6.46, "spin_in_other_methods": {"Hartree–Fock": 3}, "next_configuration_eV": 0.39, "starts_tried": 11}, {"distance_Å": 0.5, "screening": 0.0791, "electrons": "18 σ, 15 π, 4 δ", "spin": 1, "S²": 0.84, "highest_filled_level_eV": -2.75, "dipole_D": 6.36, "spin_in_other_methods": {"Hartree–Fock": 3}, "next_configuration_eV": 0.48, "starts_tried": 14}, {"distance_Å": 0.6, "screening": 0.0574, "electrons": "18 σ, 15 π, 4 δ", "spin": 3, "S²": 3.76, "highest_filled_level_eV": -4.5, "dipole_D": 3.88, "starts_tried": 17}, {"distance_Å": 0.7, "screening": 0.0433, "electrons": "18 σ, 16 π, 3 δ", "spin": 5, "S²": 8.76, "highest_filled_level_eV": -5.15, "dipole_D": 2.58, "spin_in_other_methods": {"LDA": 3}, "next_configuration_eV": 0.49, "starts_tried": 21}, {"distance_Å": 0.8, "screening": 0.0319, "electrons": "18 σ, 17 π, 2 δ", "spin": 3, "S²": 3.76, "highest_filled_level_eV": -3.77, "dipole_D": 1.45, "spin_in_other_methods": {"LDA": 1, "Hartree–Fock": 5, "MP2": 1}, "next_configuration_eV": 0.15, "starts_tried": 25}, {"distance_Å": 0.9, "screening": 0.0223, "electrons": "19 σ, 16 π, 2 δ", "spin": 3, "S²": 3.75, "highest_filled_level_eV": -3.34, "dipole_D": 1.62, "next_configuration_eV": 0.36, "starts_tried": 19}, {"distance_Å": 1.0, "screening": 0.0153, "electrons": "19 σ, 16 π, 2 δ", "spin": 3, "S²": 3.75, "highest_filled_level_eV": -2.67, "dipole_D": 1.79, "next_configuration_eV": 0.2, "starts_tried": 23}, {"distance_Å": 1.1, "screening": 0.0107, "electrons": "20 σ, 16 π, 1 δ", "spin": 1, "S²": 0.78, "highest_filled_level_eV": -2.95, "dipole_D": 1.49, "spin_in_other_methods": {"Hartree–Fock": 3, "MP2": 3}, "next_configuration_eV": 0.19, "starts_tried": 20}, {"distance_Å": 1.2, "screening": 0.00755, "electrons": "20 σ, 16 π, 1 δ", "spin": 3, "S²": 3.75, "highest_filled_level_eV": -2.95, "dipole_D": -1.3, "spin_in_other_methods": {"LDA": 1, "PBE0": 1, "ωB97M-V": 1, "MP2": 1, "CCSD(T)": 1}, "next_configuration_eV": 0.08, "starts_tried": 22}, {"distance_Å": 1.3, "screening": 0.00524, "electrons": "21 σ, 16 π", "spin": 1, "S²": 0.76, "highest_filled_level_eV": -3.4, "dipole_D": 0.24, "next_configuration_eV": 0.0, "starts_tried": 17}, {"distance_Å": 1.4, "screening": 0.00328, "electrons": "21 σ, 16 π", "spin": 1, "S²": 0.76, "highest_filled_level_eV": -3.59, "dipole_D": 1.23, "starts_tried": 14}, {"distance_Å": 1.5, "screening": 0.00167, "electrons": "21 σ, 16 π", "spin": 1, "S²": 0.75, "highest_filled_level_eV": -3.65, "dipole_D": 2.12, "starts_tried": 14}, {"distance_Å": 1.6, "screening": 0.000411, "electrons": "21 σ, 16 π", "spin": 1, "S²": 0.75, "highest_filled_level_eV": -3.73, "dipole_D": 2.72, "starts_tried": 11}, {"distance_Å": 1.8, "screening": -0.00127, "electrons": "21 σ, 16 π", "spin": 1, "S²": 0.75, "highest_filled_level_eV": -4.01, "dipole_D": 3.69, "starts_tried": 9}, {"distance_Å": 2.0, "screening": -0.00212, "electrons": "21 σ, 16 π", "spin": 1, "S²": 0.75, "highest_filled_level_eV": -4.31, "dipole_D": 4.63, "starts_tried": 13}]}, "convergence_with_the_basis": [{"distance_Å": 0.3, "r²SCAN_eV": {"double_zeta": 2912.6, "triple_zeta": 2886.8, "quadruple_zeta": 2885.4}, "triple_over_quadruple_in_%": 0.0}, {"distance_Å": 0.7, "r²SCAN_eV": {"double_zeta": 305.4, "triple_zeta": 299.6, "quadruple_zeta": 299.2}, "triple_over_quadruple_in_%": 0.1}, {"distance_Å": 1.2, "r²SCAN_eV": {"double_zeta": 31.56, "triple_zeta": 30.44, "quadruple_zeta": 30.36}, "triple_over_quadruple_in_%": 0.3}, {"distance_Å": 1.5, "r²SCAN_eV": {"double_zeta": 5.651, "triple_zeta": 5.386, "quadruple_zeta": 5.374}, "triple_over_quadruple_in_%": 0.2}], "against_VASP": {"about": "How close VASP's PAW files can come. These are other runs than those above: r²SCAN without spin and with Fermi smearing of 0.3 eV, for the pair and its atoms, so that both codes treat spin and occupations alike. The values are free energies. VASP had its PBE-made files, a cubic box of 11 Å and the stated cutoff. Its error is against PySCF with all electrons, and includes those of its frozen cores, its overlapping spheres, its cutoff and its box, and that of PySCF's basis. The box's reached 3.5% in tests with Cs, at 3 eV. VASP's error is given as a percentage only where the all-electron repulsion is over 3 eV. A null is a run that didn't converge or finish, as VASP's may not where its spheres overlap far.", "values": [{"distance_Å": 0.7, "all_electrons_eV": 300.1, "VASP_eV": {"S and Sc at 400 eV": 79.53, "S and Sc_sv at 400 eV": 209.7, "S_h and Sc_sv_GW at 900 eV": 266.4}, "error_in_%": {"S and Sc at 400 eV": -73.5, "S and Sc_sv at 400 eV": -30.1, "S_h and Sc_sv_GW at 900 eV": -11.2}}, {"distance_Å": 0.8, "all_electrons_eV": 192.6, "VASP_eV": {"S and Sc at 400 eV": 62.08, "S and Sc_sv at 400 eV": 134.5, "S_h and Sc_sv_GW at 900 eV": 171.1}, "error_in_%": {"S and Sc at 400 eV": -67.8, "S and Sc_sv at 400 eV": -30.1, "S_h and Sc_sv_GW at 900 eV": -11.1}}, {"distance_Å": 0.9, "all_electrons_eV": 119.8, "VASP_eV": {"S and Sc at 400 eV": 50.16, "S and Sc_sv at 400 eV": 88.23, "S_h and Sc_sv_GW at 900 eV": 109.1}, "error_in_%": {"S and Sc at 400 eV": -58.1, "S and Sc_sv at 400 eV": -26.4, "S_h and Sc_sv_GW at 900 eV": -8.9}}, {"distance_Å": 1.0, "all_electrons_eV": 74.16, "VASP_eV": {"S and Sc at 400 eV": 40.64, "S and Sc_sv at 400 eV": 59.02, "S_h and Sc_sv_GW at 900 eV": 69.41}, "error_in_%": {"S and Sc at 400 eV": -45.2, "S and Sc_sv at 400 eV": -20.4, "S_h and Sc_sv_GW at 900 eV": -6.4}}, {"distance_Å": 1.1, "all_electrons_eV": 46.52, "VASP_eV": {"S and Sc at 400 eV": 32.58, "S and Sc_sv at 400 eV": 40.1, "S_h and Sc_sv_GW at 900 eV": 44.56}, "error_in_%": {"S and Sc at 400 eV": -30.0, "S and Sc_sv at 400 eV": -13.8, "S_h and Sc_sv_GW at 900 eV": -4.2}}, {"distance_Å": 1.2, "all_electrons_eV": 29.93, "VASP_eV": {"S and Sc at 400 eV": 25.73, "S and Sc_sv at 400 eV": 27.46, "S_h and Sc_sv_GW at 900 eV": 29.11}, "error_in_%": {"S and Sc at 400 eV": -14.0, "S and Sc_sv at 400 eV": -8.2, "S_h and Sc_sv_GW at 900 eV": -2.7}}, {"distance_Å": 1.3, "all_electrons_eV": 19.0, "VASP_eV": {"S and Sc at 400 eV": 19.46, "S and Sc_sv at 400 eV": 18.33, "S_h and Sc_sv_GW at 900 eV": 18.66}, "error_in_%": {"S and Sc at 400 eV": 2.4, "S and Sc_sv at 400 eV": -3.5, "S_h and Sc_sv_GW at 900 eV": -1.8}}, {"distance_Å": 1.4, "all_electrons_eV": 10.92, "VASP_eV": {"S and Sc at 400 eV": 13.16, "S and Sc_sv at 400 eV": 11.05, "S_h and Sc_sv_GW at 900 eV": 10.76}, "error_in_%": {"S and Sc at 400 eV": 20.5, "S and Sc_sv at 400 eV": 1.2, "S_h and Sc_sv_GW at 900 eV": -1.5}}, {"distance_Å": 1.5, "all_electrons_eV": 5.019, "VASP_eV": {"S and Sc at 400 eV": 7.132, "S and Sc_sv at 400 eV": 5.32, "S_h and Sc_sv_GW at 900 eV": 4.92}, "error_in_%": {"S and Sc at 400 eV": 42.1, "S and Sc_sv at 400 eV": 6.0, "S_h and Sc_sv_GW at 900 eV": -2.0}}, {"distance_Å": 1.6, "all_electrons_eV": 0.884, "VASP_eV": {"S and Sc at 400 eV": 2.28, "S and Sc_sv at 400 eV": 1.137, "S_h and Sc_sv_GW at 900 eV": 0.815}}, {"distance_Å": 1.8, "all_electrons_eV": -3.774, "VASP_eV": {"S and Sc at 400 eV": -3.409, "S and Sc_sv at 400 eV": -3.657, "S_h and Sc_sv_GW at 900 eV": -3.807}}, {"distance_Å": 2.0, "all_electrons_eV": -5.493, "VASP_eV": {"S and Sc at 400 eV": -5.471, "S and Sc_sv at 400 eV": -5.433, "S_h and Sc_sv_GW at 900 eV": -5.504}}]}, "notes_on_the_results": {"doubts": ["At 1.1, 1.4 Å a coupled-cluster amplitude is over 0.25, so one determinant describes the pair poorly, and MP2 and CCSD(T) are less sure there."]}, "run_times": ["a free atom's levels in PySCF, in r²SCAN and then Hartree–Fock, to choose its frozen core, 2 runs (1 atoms): 3 to 15 s each on 16 vCPUs (AMD EPYC).", "all-electron runs of a free atom in PySCF: a search of its configurations in r²SCAN, and then LDA, PBE0, ωB97M-V, Hartree–Fock, MP2 and CCSD(T), 2 runs (1 atoms): 21 to 108 s each on 16 vCPUs (AMD EPYC).", "all-electron runs of the pair at each distance in PySCF: a search of its configurations in r²SCAN, and then LDA, PBE0, ωB97M-V, Hartree–Fock, MP2 and CCSD(T) (2 atoms): 3,947 s on 16 vCPUs (Intel Xeon).", "a search of the pair's configurations, in all-electron Hartree–Fock in PySCF (2 atoms): 424 s on 16 vCPUs (Intel Xeon).", "all-electron runs of a free atom in PySCF, from each high-spin filling of its s and d orbitals: r²SCAN, LDA, PBE0, ωB97M-V, Hartree–Fock, MP2 and CCSD(T) (1 atoms): 92 s on 16 vCPUs (Intel Xeon).", "all-electron r²SCAN single points without spin in PySCF, of the pair and its atoms (2 atoms): 44 s on 16 vCPUs (AMD EPYC)."]}